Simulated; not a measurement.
{"formula": "Sr3Ir4In4", "space_group": "I-43m", "property": "surface energy and work function", "of": {"face": "(1 1 0)", "termination": "half a plane of Sr, with In at 0.58 Å beneath it as cut"}, "method": {"name": "r²SCAN on a slab", "program": "dft", "known_error": "In our r²SCAN tests, work functions were 0.2 eV too low on average and up to 0.7 (37 faces of 16 crystals), and five elements' mean surface energies within 21% of measurement; compounds' are untested."}, "notes": ["The surface stress is rough: in our test on one face of a metal, it went from 0.8 to 1.9 N/m with the mesh and the thickness.", "The cut leaves half of one plane on each side, and a face that ends in a whole plane can have very different values.", "The cut breaks 21.3 Sr–In (3.36 to 3.83 Å), 8.5 Sr–Ir (3.40 Å), 8.5 Sr–Sr (4.08 Å) and 4.3 Ir–In (2.59 Å) bonds per nm², for the two new faces together.", "The slab is bare and stoichiometric. A learned potential (PET-OMat) chose its cut and starting positions, from which r²SCAN relaxed it. A reconstruction may have been missed, and no other thickness was tried.", "The values leave out spin–orbit coupling."], "structure": {"cell": {"a": 8.155}, "sites": [["Sr", "6b", 0, 0.5, 0.5], ["Ir", "8c", 0.1173, 0.1173, 0.1173], ["In", "8c", 0.3003, 0.3003, 0.3003]], "relaxed_in": "r²SCAN", "starting_structure": "a calculated one from the Alexandria database", "slab": {"atoms": 22, "thickness_A": 11.5, "surface_cell": {"a": 7.06, "b": 7.06, "gamma": 109.5}}}, "values": {"surface_energy_J_per_m2": 1.08, "work_function_eV": 2.67, "tensile_surface_stress_averaged_over_directions_N_per_m": 1.1, "outer_atoms_move_out_from_slab_middle_A": {"Sr": -0.1}}, "ground_state": {"method": "r²SCAN", "program": "dft", "energy_above_hull_meV_per_atom": 38, "magnetic_order": "none"}, "notes_on_the_results": {"notes": ["Another cut of this face gives 1.08 J/m², as the mean of its two sides."]}, "run_times": {"this_property": ["The learned potential PET-OMat, first guess at the structure, which DFT may not use (11 atoms): 12 s on 4 vCPUs (AMD EPYC).", "The learned potential PET-OMat, screening and relaxations of candidate slabs, 3 runs (at most 112 atoms): from 57 s (1 face) to 4.8 min (8 faces) on 16 vCPUs, summing to 6.7 min.", "r²SCAN relaxation in a fixed cell, 7 runs (cell with vacuum): from 62 s (22 atoms, 36 k-points, 5 steps) to 12 min (66 atoms, 15 k-points, 7 steps) on 16 vCPUs (Intel Xeon), summing to 25 min.", "r²SCAN single point, 8 runs: from 52 s (33 atoms, 49 k-points, cell with vacuum) to 3.0 min (22 atoms, 448 k-points) on 16 vCPUs, summing to 15 min.", "r²SCAN single point, 3 runs (11 atoms): from 5.0 min (768 k-points) to 5.6 min (800 k-points) on 4 vCPUs (Intel Xeon), summing to 16 min.", "Together these used 14 vCPU-hours.", "These runs were for 7 cuts of its faces together."]}}